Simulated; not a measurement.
{"formula": "Th4P3N2", "space_group": "C2/m", "property": "orbital make-up of the electronic states", "method": {"name": "r²SCAN, with Löwdin's projections of the states", "program": "our DFT code", "known_error": "In our tests on 61 crystals, our DFT code and VASP agreed within 0.05 eV on a centre and 1 point on a share nine times in ten, but another choice of orbitals often changes a share by 10 to 60% of itself, and typically moves a centre by 0.1 eV, or by 0.3 for an early metal's d and 0.7 for a metal's p."}, "notes": ["Our DFT code projects the states on free atoms' orbitals, made orthogonal by Löwdin's method, and our own script averages over energy, so counts and shares are approximate.", "A shell's centre is the mean energy of the middle 80% of its filled states, over all its element's atoms, and its marks are the means around their 10% and 90% points. Its count includes its share of the bonds, so a formally empty shell has one too.", "What a shell has below the lowest energy that is counted, as in the 2s bands of N, O and F, is left out, so its count can be short.", "Energies are from the Fermi level, and states are counted down to −12 eV. A shell may have gaps between its marks, so its centre is a mean and needn't be a level. Weight in a distant band can pull a mark far out, and the centre too.", "Densities of states are of both spins, and are converged to about 5%, except beside narrow peaks and in dips. Those at the Fermi level are averaged over about 0.1 eV, so beside a steep edge they take in its tail.", "The rest of the states lies in shells that aren't named, such as most elements' outer s, or in no orbital, as between the atoms. Most metals' empty p shells aren't projected on, so their neighbours' counts and shares take in part of that weight.", "The d shell of Th is wide enough to take in part of the neighbours' states, so its weight in the filled states and at the Fermi level can be too high.", "The f shell of Th is empty in the free atom, so its count is mixed in from other states, and its weight in the filled states and at the Fermi level depends much on the projection.", "These states are calculated without spin–orbit coupling, which would split Th 5f and Th 6d."], "structure": {"cell": {"a": 13.144, "b": 4.027, "c": 9.195, "beta": 124.43}, "sites": [["Th", "4i", 0.1021, 0, 0.3928], ["Th", "4i", 0.3146, 0, 0.8856], ["P", "2a", 0, 0, 0], ["P", "4i", 0.3825, 0, 0.2744], ["N", "4i", 0.3124, 0, 0.6368]], "relaxed_in": "r²SCAN", "starting_structure": "a calculated one from the Alexandria database"}, "values": {"filled_shells": {"Th 6d": {"electrons_per_atom": 2.1, "centre_eV": -3.54, "lower_mark_eV": -7.8, "upper_mark_eV": -1.3}, "Th 5f": {"electrons_per_atom": 0.6, "centre_eV": -2.57, "lower_mark_eV": -4.8, "upper_mark_eV": -1.0}, "P 3p": {"electrons_per_atom": 3.8, "centre_eV": -2.68, "lower_mark_eV": -4.2, "upper_mark_eV": -1.6}, "N 2p": {"electrons_per_atom": 3.8, "centre_eV": -3.65, "lower_mark_eV": -4.7, "upper_mark_eV": -2.2}}, "states_at_the_fermi_level_per_eV_per_atom": 0.3, "mean_states_per_eV_per_atom_in_ranges_from_the_fermi_level": {"−1.5 to 0 eV": 0.19, "−0.3 to 0 eV": 0.26, "0 to 0.3 eV": 0.27, "0 to 1.5 eV": 0.49}, "shares_at_the_fermi_level_percent": {"Th 6d": 61, "Th 5f": 22, "P 3p": 7, "N 2p": 4, "the rest": 6}, "states_at_the_fermi_level_per_eV_per_atom_of_its_element": {"Th 6d": 0.42, "Th 5f": 0.15, "P 3p": 0.066, "N 2p": 0.062}}, "ground_state": {"method": "r²SCAN", "program": "our DFT code", "energy_above_hull_meV_per_atom": 56, "magnetic_order": "none"}, "notes_on_the_results": {"notes": ["Within 1.5 eV of the Fermi level the density of states, per eV and atom and averaged over about 0.1 eV, is highest (0.83) at the upper end of that range. Unaveraged, it is under 0.002, as in a gap or a very light band, from about −1.18 to −0.83 eV."]}, "run_times": {"this_property": ["Our DFT code, r²SCAN single point with density of states (9 atoms, 10×10×10 k-mesh, 18×18×18 k-mesh for the density of states): 2.1 min on 16 vCPUs (Intel Xeon)."]}}